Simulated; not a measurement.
{"formula": "Mg2Co3Cu", "space_group": "R-3m", "property": "Bader charges", "method": {"name": "r²SCAN, with Bader's analysis of the density", "program": "our DFT code", "known_error": "In our tests on over 100 crystals, our DFT code's and VASP's mean charges of an element differed by 0.01 e in the median, and by about 0.3 e at most, in perchlorates, where our DFT code's match a calculation with all the electrons."}, "notes": ["A Bader charge is not an oxidation state: in a salt it's usually smaller, and in an alloy it also counts how the atoms share the space.", "Our own script averages the atoms' charges, and gives any maximum of the density on a bond between two like atoms of a non-metal or metalloid to those atoms.", "Electrons between the atoms, as in an electride, count as an atom's unless the density has a maximum there.", "The remaining notes are on the crystal's structure and ground state.", "r²SCAN puts the magnetic metals Cr, Fe and Co too low in energy beside many of their compounds, so one that has been made can seem unstable, most of all where that element is among its competing phases.", "r²SCAN can give a metal moments that are too large, or that the real one lacks, and can choose the wrong order."], "caution": "The crystal's structure or ground state is in some doubt; see the notes after the results.", "values": {"mean_charges_e": {"Mg": 1.58, "Co": -0.77, "Cu": -0.84}, "mean_basin_volumes_Å3": {"Mg": 5.8, "Co": 17.3, "Cu": 17.3}}, "structure": {"cell": {"a": 4.754, "c": 12.382}, "sites": [["Mg", "6c", 0, 0, 0.3762], ["Co", "9d", 0.5, 0, 0.5], ["Cu", "3a", 0, 0, 0]], "relaxed_in": "r²SCAN", "starting_structure": "a calculated one from the Alexandria database"}, "ground_state": {"method": "r²SCAN", "program": "our DFT code", "energy_above_hull_meV_per_atom": 71, "magnetic_order": "ferromagnetic", "kind_of_order_is_decided_in_this_method": false}, "notes_on_the_results": {"notes": ["The remaining notes are on the crystal's structure and ground state.", "The magnetic order is undecided, since the lowest states are too close to rank with confidence."]}, "run_times": {"this_property": ["Our DFT code, r²SCAN single point with Bader charges (6 atoms, 1,296 k-points, spin-polarised): 86 s on 4 vCPUs (AMD EPYC)."]}}